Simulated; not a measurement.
{"material": "amorphous SiO₂/largely crystalline HfO₂ with an oxide layer of 75% Ti and 25% Mg", "family": "dipole layers between amorphous silica and largely crystalline hafnia", "design": {"dopant": "Mg", "codopant": "Ti", "share": 75}, "added_cations_1e14_per_cm2": {"Mg": 1.81, "Ti": 5.44}, "method": "Learned potentials made this structure. NEP89 quenched the two films, and PET-MAD relaxed them, and then, with every mass set to 25 u, melted the middle of the stack at 5000 K, held it at 3200 K for 4.5 ps, cooled it to 1400 K in 9 ps and then to 100 K, and relaxed it. r²SCAN at 500 eV (PAW, Γ point, dipole correction) then relaxed it for up to 12 steps, towards 0.12 eV/Å. Atoms tagged 0 stayed where the potentials put them, and those tagged 2 moved as one body. The undoped stacks' and crystalline oxides' values were calculated beforehand in the DFT code, with the same PAW files. A threshold shift is the vacuum step of a blank, which is the same stack with a layer of HfO₂, less this stack's.", "check_against_measurements": "This method missed its check: for six elements, differences between mean shifts were 0.32 V off, where 0.25 was allowed and predicting no change gives 0.44. That supports a large change's direction, and not its size. The other quantities are unchecked. Measured with Ti alone, in other stacks: about +0.25 V for 1 nm of its oxide (Maeng et al., Applied Physics Letters 96, 082905, 2010).", "limits": "There is no silicon channel, gate metal or fixed charge, and the layer was put at the interface by hand. The potentials have no explicit long-range electrostatics. PET-MAD's energies favour large dipoles more than r²SCAN's do, so it probably exaggerates differences between layers. The slab's free faces can set its gap. The melt's height is fixed by an assumed volume for each oxide, which the added thickness mostly repeats.", "note": "This is one small glass. Its step scatters from glass to glass by 0.6 to 1.2 V, depending on the layer, so only the mean of many is a prediction. A state's shares are as the DFT code divides it among the atoms, and another division would give other shares.", "zero_of_the_shifts": "The blank only adds HfO₂ to HfO₂, which should shift nothing, yet its vacuum step lies 0.26 ± 0.05 V from that of the stack with no layer, for an unknown cause. So the zero of these shifts is unsure by about that much, and those from the blank were mostly more negative than the measured ones. This layer's mean shift is negative from the blank and positive from the stack with no layer, so the calculation doesn't show which way it moves a threshold.", "threshold_shift_of_all_cells_V": {"mean": -0.209, "standard_error": 0.064, "cells": 125, "mean_from_the_stack_with_no_layer": 0.057}, "r2SCAN": {"vacuum_step_hafnia_less_silica_eV": -1.145, "slab_gap_eV": 2.757, "highest_filled_state_shares": {"O": 0.95, "Si": 0.0, "Hf": 0.05, "Mg": 0.0, "Ti": 0.0}, "lowest_empty_state_shares": {"O": 0.17, "Si": 0.0, "Hf": 0.01, "Mg": 0.0, "Ti": 0.82}, "threshold_shift_V": -0.415, "largest_force_left_eV_per_angstrom": 0.088, "dopants": {"Mg": {"effective_coordination_number": 4.65, "oxygen_bond_angstrom": 2.052, "share_of_its_oxygens_on_Si": 0.3, "share_of_its_oxygens_on_Hf": 0.5}, "Ti": {"effective_coordination_number": 4.3, "oxygen_bond_angstrom": 1.874, "share_of_its_oxygens_on_Si": 0.25, "share_of_its_oxygens_on_Hf": 0.55}}, "Si_O_Si_bridges": 42, "oxygens_on_one_Si": 12, "O_O_bonds": 0}, "structure_from_the_learned_potentials": {"cell_angstrom": [10.5, 10.5, 29.0], "elements": "O O Si O O O O Si Si O O Si O O O Si O O Si Si Si O O Si O O O Si O O Si Si O O O O O Si Si O O O Si Si O O Si O O Si O O O O O O O O O Si O Si Si O O O O Si Si O O Si O Hf O Hf O Hf Hf O O Hf Hf O O O O Hf O O O O O O O Hf O Hf O Hf O Hf O O Hf O O Hf O O O Hf O Hf O O O O O Hf O O O Hf O O O O Hf Hf O Hf Hf Hf O O O Hf O O O O O Hf O O O Mg O Mg O O Ti O O O O Ti Ti Ti Ti O Ti O O O", "tags": "0111010001010011100100100000110011000100101011101110101000011010111101111122111211212222112221121111121221112222222211111211121212211212222112221111111111111111111111", "positions_angstrom": [[2.293, 9.936, 7.315], [7.64, 0.486, 10.286], [1.327, 7.246, 16.039], [2.844, 5.259, 11.232], [10.026, 10.475, 7.52], [9.529, 0.902, 12.098], [7.614, 9.796, 6.212], [3.198, 8.731, 6.721], [0.568, 2.601, 8.788], [4.233, 1.496, 12.878], [9.346, 1.275, 5.424], [3.639, 1.228, 11.398], [1.461, 1.271, 8.796], [9.196, 4.045, 5.555], [4.426, 1.842, 15.369], [5.232, 5.443, 9.4], [8.836, 9.274, 13.605], [6.15, 9.936, 8.367], [1.002, 10.329, 8.215], [7.335, 4.285, 11.257], [3.392, 6.002, 7.597], [3.493, 7.612, 7.874], [1.222, 7.276, 17.678], [0.441, 7.893, 5.921], [5.853, 1.203, 6.406], [0.282, 7.858, 7.562], [1.754, 5.787, 7.664], [6.083, 5.442, 6.863], [6.954, 7.407, 13.628], [4.898, 0.6, 10.56], [0.398, 6.431, 8.373], [9.341, 2.633, 6.344], [6.079, 4.356, 10.22], [7.9, 7.398, 16.065], [2.081, 8.043, 5.649], [0.166, 2.857, 7.246], [4.703, 9.292, 6.239], [1.948, 3.973, 10.908], [6.062, 10.117, 6.751], [10.09, 9.16, 5.339], [2.866, 2.641, 11.08], [6.029, 2.026, 8.866], [3.563, 6.69, 11.452], [9.2, 10.286, 6.115], [0.989, 9.402, 9.58], [1.369, 3.838, 9.392], [1.662, 9.265, 11.047], [9.614, 5.577, 7.777], [0.515, 9.229, 12.188], [3.788, 2.593, 13.998], [9.76, 2.208, 9.754], [6.267, 6.156, 8.306], [9.219, 0.291, 16.651], [4.55, 5.86, 6.396], [2.546, 0.064, 11.387], [10.116, 6.56, 5.409], [7.469, 5.895, 6.089], [5.995, 3.833, 6.866], [8.076, 2.392, 7.324], [6.177, 0.578, 9.555], [4.259, 6.738, 12.909], [9.087, 5.544, 6.2], [8.729, 1.588, 10.853], [3.85, 4.76, 8.567], [2.568, 7.929, 11.197], [0.544, 4.328, 11.708], [4.748, 6.669, 10.336], [10.081, 5.601, 11.251], [6.465, 2.39, 7.349], [7.794, 2.759, 11.464], [0.283, 6.416, 9.984], [10.062, 10.205, 13.054], [1.082, 4.73, 17.975], [1.179, 3.856, 15.409], [4.635, 0.536, 21.651], [8.127, 1.798, 23.23], [6.648, 1.108, 17.372], [8.94, 7.178, 14.157], [5.006, 6.388, 19.513], [6.373, 2.949, 23.659], [2.756, 4.659, 20.011], [7.956, 0.283, 19.362], [9.873, 4.384, 22.128], [8.766, 5.328, 14.972], [4.634, 5.786, 21.646], [9.88, 0.507, 23.604], [1.123, 0.541, 21.647], [4.629, 7.046, 23.227], [6.998, 3.45, 16.408], [9.873, 7.163, 19.645], [9.882, 8.199, 23.657], [8.13, 8.514, 21.844], [4.632, 8.513, 21.839], [4.192, 10.498, 17.61], [6.141, 1.895, 19.738], [4.628, 1.798, 23.23], [3.1, 1.8, 19.598], [2.935, 8.577, 17.968], [4.837, 7.967, 18.053], [6.648, 3.349, 18.532], [5.876, 9.309, 15.766], [1.124, 1.799, 23.229], [7.238, 0.984, 14.853], [1.124, 3.265, 21.837], [1.126, 7.049, 23.224], [2.865, 9.759, 19.869], [9.903, 4.58, 20.029], [2.755, 3.432, 18.493], [6.383, 0.508, 23.602], [4.627, 3.26, 21.835], [2.876, 5.756, 23.589], [9.88, 9.636, 22.131], [8.123, 5.792, 21.647], [2.875, 4.379, 22.125], [8.124, 3.264, 21.839], [1.118, 5.789, 21.644], [6.474, 4.711, 19.985], [4.756, 3.933, 18.04], [6.282, 9.898, 20.067], [9.954, 3.538, 18.273], [2.966, 7.123, 19.464], [2.877, 8.196, 23.655], [1.316, 10.086, 17.587], [4.674, 0.544, 19.584], [8.49, 2.176, 18.622], [6.378, 5.756, 23.603], [9.869, 10.267, 19.887], [6.377, 8.198, 23.661], [1.233, 0.5, 19.492], [6.382, 9.631, 22.133], [8.135, 0.541, 21.648], [1.101, 6.143, 19.497], [8.137, 6.264, 19.63], [6.376, 4.383, 22.13], [8.399, 4.85, 17.975], [9.874, 2.95, 23.657], [2.877, 0.507, 23.598], [8.129, 7.046, 23.231], [2.876, 2.948, 23.655], [4.525, 4.023, 14.025], [6.79, 4.894, 12.641], [1.129, 8.516, 21.833], [9.873, 5.757, 23.599], [2.88, 9.632, 22.13], [2.773, 3.588, 16.453], [7.718, 9.11, 18.186], [0.348, 0.233, 14.409], [6.996, 9.469, 14.158], [0.925, 2.214, 18.589], [4.835, 3.951, 16.004], [5.85, 5.666, 15.503], [9.957, 3.001, 16.192], [5.724, 5.931, 13.66], [2.161, 2.834, 14.016], [1.228, 5.836, 15.268], [2.659, 8.158, 15.946], [6.486, 7.298, 20.274], [6.614, 8.152, 17.222], [7.568, 5.475, 16.289], [8.065, 1.796, 16.144], [0.16, 9.991, 16.081], [6.625, 6.362, 17.971], [5.329, 0.494, 16.254], [9.858, 6.548, 12.527], [0.008, 8.132, 15.485], [8.63, 5.1, 10.721]]}, "structure_after_r2SCAN": {"cell_angstrom": [10.5, 10.5, 29.0], "elements": "O O Si O O O O Si Si O O Si O O O Si O O Si Si Si O O Si O O O Si O O Si Si O O O O O Si Si O O O Si Si O O Si O O Si O O O O O O O O O Si O Si Si O O O O Si Si O O Si O Hf O Hf O Hf Hf O O Hf Hf O O O O Hf O O O O O O O Hf O Hf O Hf O Hf O O Hf O O Hf O O O Hf O Hf O O O O O Hf O O O Hf O O O O Hf Hf O Hf Hf Hf O O O Hf O O O O O Hf O O O Mg O Mg O O Ti O O O O Ti Ti Ti Ti O Ti O O O", "tags": "0111010001010011100100100000110011000100101011101110101000011010111101111122111211212222112221121111121221112222222211111211121212211212222112221111111111111111111111", "positions_angstrom": [[2.293, 9.936, 7.315], [7.641, 0.497, 10.282], [1.348, 7.333, 15.95], [2.844, 5.256, 11.232], [10.026, 10.475, 7.52], [9.577, 0.925, 12.048], [7.614, 9.796, 6.212], [3.198, 8.731, 6.721], [0.568, 2.601, 8.788], [4.218, 1.504, 12.856], [9.346, 1.275, 5.424], [3.632, 1.231, 11.378], [1.461, 1.271, 8.796], [9.196, 4.045, 5.555], [4.389, 1.896, 15.332], [5.235, 5.436, 9.4], [8.849, 9.333, 13.571], [6.15, 9.936, 8.367], [1.002, 10.329, 8.215], [7.354, 4.294, 11.247], [3.392, 6.002, 7.597], [3.493, 7.612, 7.874], [1.242, 7.314, 17.587], [0.441, 7.893, 5.921], [5.853, 1.203, 6.406], [0.282, 7.858, 7.562], [1.754, 5.787, 7.664], [6.083, 5.442, 6.863], [6.962, 7.466, 13.563], [4.896, 0.593, 10.55], [0.398, 6.431, 8.373], [9.341, 2.633, 6.344], [6.091, 4.356, 10.218], [7.886, 7.461, 15.995], [2.081, 8.043, 5.649], [0.166, 2.857, 7.246], [4.703, 9.292, 6.239], [1.943, 3.974, 10.905], [6.062, 10.117, 6.751], [10.09, 9.16, 5.339], [2.865, 2.641, 11.043], [6.029, 2.026, 8.866], [3.558, 6.69, 11.441], [9.2, 10.286, 6.115], [0.986, 9.399, 9.569], [1.364, 3.842, 9.388], [1.667, 9.261, 11.032], [9.614, 5.577, 7.777], [0.526, 9.216, 12.174], [3.779, 2.636, 13.945], [9.746, 2.221, 9.727], [6.267, 6.156, 8.306], [9.218, 0.364, 16.535], [4.55, 5.86, 6.396], [2.545, 0.064, 11.367], [10.116, 6.56, 5.409], [7.469, 5.895, 6.089], [5.995, 3.833, 6.866], [8.076, 2.392, 7.324], [6.179, 0.579, 9.556], [4.255, 6.769, 12.893], [9.087, 5.544, 6.2], [8.732, 1.602, 10.835], [3.85, 4.76, 8.567], [2.57, 7.924, 11.156], [0.54, 4.335, 11.702], [4.746, 6.661, 10.328], [10.081, 5.606, 11.235], [6.465, 2.39, 7.349], [7.804, 2.766, 11.47], [0.293, 6.422, 9.978], [10.094, 10.232, 13.015], [1.064, 4.787, 17.887], [1.164, 3.945, 15.312], [4.609, 0.599, 21.579], [8.101, 1.861, 23.158], [6.642, 1.171, 17.258], [8.945, 7.238, 14.118], [4.989, 6.446, 19.461], [6.347, 3.012, 23.587], [2.741, 4.716, 19.926], [7.925, 0.362, 19.296], [9.847, 4.447, 22.056], [8.811, 5.398, 14.956], [4.608, 5.849, 21.574], [9.854, 0.57, 23.532], [1.097, 0.604, 21.575], [4.603, 7.108, 23.155], [6.989, 3.517, 16.324], [9.857, 7.218, 19.548], [9.856, 8.262, 23.585], [8.104, 8.577, 21.772], [4.605, 8.576, 21.767], [4.215, 10.527, 17.564], [6.168, 1.928, 19.648], [4.601, 1.861, 23.158], [3.089, 1.86, 19.508], [2.933, 8.636, 17.911], [4.82, 7.977, 17.952], [6.633, 3.402, 18.451], [5.869, 9.361, 15.679], [1.098, 1.862, 23.157], [7.216, 1.049, 14.744], [1.098, 3.328, 21.766], [1.1, 7.112, 23.152], [2.847, 9.823, 19.8], [9.874, 4.637, 19.949], [2.729, 3.49, 18.408], [6.357, 0.571, 23.53], [4.6, 3.323, 21.763], [2.85, 5.819, 23.517], [9.853, 9.699, 22.059], [8.096, 5.854, 21.575], [2.849, 4.442, 22.053], [8.098, 3.327, 21.768], [1.092, 5.852, 21.572], [6.446, 4.759, 19.908], [4.741, 3.94, 17.956], [6.255, 9.947, 19.994], [9.944, 3.591, 18.179], [2.941, 7.199, 19.418], [2.851, 8.259, 23.583], [1.319, 10.16, 17.525], [4.659, 0.614, 19.528], [8.479, 2.229, 18.517], [6.351, 5.819, 23.531], [9.841, 10.36, 19.815], [6.351, 8.261, 23.589], [1.214, 0.565, 19.419], [6.356, 9.694, 22.061], [8.109, 0.604, 21.577], [1.085, 6.196, 19.414], [8.131, 6.304, 19.564], [6.349, 4.446, 22.058], [8.383, 4.896, 17.908], [9.848, 3.013, 23.585], [2.851, 0.57, 23.526], [8.102, 7.109, 23.159], [2.85, 3.011, 23.583], [4.545, 4.049, 13.948], [6.846, 4.933, 12.63], [1.103, 8.579, 21.761], [9.847, 5.82, 23.527], [2.854, 9.695, 22.058], [2.748, 3.67, 16.368], [7.693, 9.204, 18.087], [0.405, 0.278, 14.339], [6.998, 9.524, 14.088], [0.906, 2.279, 18.534], [4.837, 4.0, 15.927], [5.847, 5.726, 15.445], [9.971, 3.061, 16.108], [5.752, 5.987, 13.612], [2.156, 2.895, 13.942], [1.27, 5.93, 15.167], [2.654, 8.282, 15.869], [6.469, 7.351, 20.201], [6.598, 8.212, 17.152], [7.566, 5.529, 16.242], [8.047, 1.848, 16.039], [0.176, 10.059, 16.018], [6.636, 6.422, 17.899], [5.306, 0.53, 16.181], [9.849, 6.561, 12.5], [0.009, 8.2, 15.419], [8.643, 5.094, 10.682]]}, "run_times": ["melt and quench of 2 cells with the learned potential PET-MAD, 64 runs (166 atoms): 2,293 to 5,733 s each on 4 vCPUs (AMD EPYC, Intel Xeon).", "r²SCAN relaxation, 127 runs (166 atoms): 90 to 1,188 s each on 16 vCPUs (AMD EPYC, Intel Xeon).", "HSE06 single point, 4 runs (166 atoms): 429 to 590 s each on 16 vCPUs (AMD EPYC)."]}